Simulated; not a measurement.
{"formula": "Sr5Cr3O12F", "space_group": "P6_3", "property": "refractive index and optical absorption", "method": {"name": "r²SCAN+U by independent particles, moved to HSE06's gap, without excitons, local fields, phonons or spin–orbit coupling", "program": "dft", "known_error": "We have no test on magnets, and in our tests on 54 other crystals with direct gaps over 1.2 eV, it missed the refractive index measured below the gap by 3% on average."}, "notes": ["HSE06 can hold up moments and open a false gap in a compound that is really a metal, as many with one d electron or a mixed valence are.", "The onsets share the error of HSE06's gap. In our tests on 44 magnetic insulators of 3d metals, HSE06 missed the measured gap, mostly an edge of absorption, by 0.7 eV on average, and was usually too wide.", "Coordinates of k are in the reciprocal axes of the conventional cell.", "The remaining notes are on the crystal's structure and ground state.", "r²SCAN+U can choose the wrong magnetic order, or give one to a crystal that really has none.", "With a U, an order of the d orbitals can distort a crystal far more than it really does."], "caution": "Some of these results are doubtful; see the notes after them.", "values": {"refractive_index_at_long_wavelengths": 1.88, "electronic_permittivity": 3.52, "refractive_index_at_589_nm": 1.97, "birefringence_at_long_wavelengths": 0.006, "birefringence_at_589_nm": 0.0, "abbe_number": null, "onset_of_direct_absorption_at_1_per_μm_eV": 2.37, "onset_above_band_gap_eV": 0.07, "onset_of_direct_absorption_at_10_per_μm_eV": 4.22, "direct_absorption_at_589_nm_per_μm": 0, "efficiency_of_an_ideal_solar_cell_0.5_μm_thick_by_direct_absorption_percent": 9.2}, "structure": {"cell": {"a": 9.953, "c": 7.435}, "sites": [["Sr", "2b", "1/3", "2/3", 0], ["Sr", "2b", "1/3", "2/3", 0.5], ["Sr", "6c", 0.0095, 0.2496, 0.2525], ["Cr", "6c", 0.0303, 0.3993, 0.7533], ["O", "6c", 0.0859, 0.3355, 0.5723], ["O", "6c", 0.0965, 0.3513, 0.9376], ["O", "6c", 0.1277, 0.5967, 0.7479], ["O", "6c", 0.1663, 0.6869, 0.2521], ["F", "2a", 0, 0, 0.2683]], "relaxed_in": "r²SCAN+U (U = 1 eV on Cr)", "starting_structure": "a calculated one from the Materials Project"}, "ground_state": {"method": "r²SCAN+U", "program": "dft", "energy_above_hull_meV_per_atom": 0, "magnetic_order": "ferromagnetic", "kind_of_order_is_decided_in_this_method": false}, "notes_on_the_results": {"notes": ["Every transition is moved up by 1.77 eV, which makes the least direct gap 2.37 eV, as in HSE06. The band gap in HSE06 is 2.30 eV, and without phonons nothing is absorbed between the two.", "The transition across r²SCAN+U's least direct gap, at a point near k = (0.1, 0.19, 0.03), is forbidden or nearly so: its Kane energy 2|p|²/m is under 0.01 eV. No transition at that point up to 3.0 eV higher has a mean Kane energy of 1 eV.", "The polarisations' onsets lie close together: their spread, from where one reaches 1 per μm to where all do, is 0.01 eV.", "Up to 9 eV, the mean ε₂, smoothed by 0.1 eV, has 5 peaks, of which the lowest in energy and the most prominent are 0.90 at 2.6 eV, 1.5 at 5.2 eV, 1.9 at 6.1 eV and 4.3 at 7.3 eV.", "The index rises by 0.0938 from 656 to 486 nm, for an Abbe number of 10.3, which doesn't count, since the crystal absorbs at or near those wavelengths.", "Sunlight (AM1.5G) offers 8.9 mA/cm² above the band gap of 2.30 eV, of which a film 500 nm thick on a mirror, with no reflection at its front, absorbs 5.0 by direct transitions. With only the radiative loss of a perfect absorber with that gap, a film's efficiency would be 9.2%. That is as uncertain as the absorption near the edge.", "The shift exceeds the gap that it corrects, so the strength of the absorption near the edge is uncertain. Where that absorption is strong, the index is uncertain too, even at long wavelengths. In a magnet one shift for all transitions is crude, and those within an ion's own shell, which colour many such crystals, are missing.", "The remaining notes are on the crystal's structure and ground state.", "The crystal's relaxation moved far from the starting structure.", "The crystal's relaxation began in space group P6_3/m with 42 atoms in the primitive cell, and didn't keep that symmetry.", "The magnetic order is undecided, since the lowest states are too close to rank with confidence.", "The gap depends on the order: in r²SCAN+U and on the same k-points, another state, with opposed spins and no net moment, has a gap that is 0.11 eV wider.", "In our tests on oxides of tetravalent or pentavalent Cr, so narrow a gap in r²SCAN with a U was typically a quarter of HSE06's. So it may be several times too narrow, though the only one that we could set against measurement was too wide."]}, "run_times": {"this_property": ["HSE06 single point with band energies (42 atoms, 20 k-points, bands at 9 k-points, spin-polarised): 4.1 min on 32 vCPUs (AMD EPYC).", "r²SCAN+U single point with independent-particle optics (42 atoms, 72 k-points, 36-point k-mesh for the optics, 387 bands, k·p interpolation between the k-points, spin-polarised): 5.4 min on 16 vCPUs (AMD EPYC).", "r²SCAN+U single point with independent-particle optics (42 atoms, 72 k-points, 1 k-point for the optics, 135 empty bands, spin-polarised): 4.2 min on 16 vCPUs (AMD EPYC).", "Together these used 4.8 vCPU-hours."]}}